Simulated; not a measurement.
{"material": "amorphous Ti₀.₆Zr₀.₄O₂ on 4H-SiC", "family": "amorphous insulators on GaN and silicon carbide", "design": {"channel": "4H-SiC", "host": "Ti", "guest": "Zr", "share": 0.4, "nitrogen": 0}, "what": "one periodic stack of amorphous Ti₀.₆Zr₀.₄O₂ and 4H-SiC(0001), with two interfaces", "formula": "Ti19Zr13C120H24O76Si120", "method": "Quenched from the melt with the learned potential PET-MAD, and partly relaxed in r²SCAN with the channel's inner planes held. The barriers use this stack's line-up, HSE06 edges for the channel, and dielectric-dependent PBE0 edges for the vibrating glass. The channel is two mirrored halves, whose backs are capped with hydrogen and face each other across a gap.", "check_against_measurements": {"summary": "Barriers for holes were compared with 18 photoemission values from three groups, mostly of simple oxides on GaN. A change of insulator within one group's values was 0.63 eV off, against 1.03 eV for predicting no change, but among the metal oxides alone it was hardly better than predicting no change. Barriers for electrons failed the same check (1.6 eV off, no better than no change), and oxynitrides, the interface's own dipole and the other properties are unchecked.", "properties": {"barrier for holes": {"bar": "missed, with an error in a change of 0.63 eV, where 0.5 was allowed and predicting no change gives 1.03", "least_change_taken_as_resolved": "0.65 eV"}}, "failed": {"barrier for electrons": "an error in a change of 1.63 eV, against a bar of 0.50 and 1.60 for predicting no change"}}, "known_limit": "Against 12 measured cases on GaN and SiC, ten of this method's conduction edges were within about 0.8 eV, as often high as low. MgO's was about 3 eV too low, and that of an oxide of Al and Ti 1.5 eV too high. So a change in the barrier for electrons between insulators was no better than predicting none.", "caveats": ["By our own rule, a cell is partly crystallised if its cations' strongest Bragg peak is over half a perfect crystal's. Glassy ones have 0.15 to 0.4 of it, and some lie between.", "The hybrid's gaps of these glasses can miss those of real films by about 2 eV either way. Silica's is 9.9 eV against a measured 8.9 (Afanas'ev and Stesmans, 2000), and MgO's barriers on GaN are 2.3 eV for holes and 0.1 for electrons, against a measured 1.2 and 2.8 (Supardan and colleagues, 2019)."], "quench_ps": 13.8, "partly_crystallised": false, "strongest_bragg_peak_of_the_cations": 0.279, "barriers_ev": {"electrons": -0.092, "holes": 1.923}, "r2scan_gap_at_one_k_point_ev": 2.09, "largest_force_left_ev_angstrom": 0.114, "structure_from_learned_potential": {"lattice_angstrom": [[9.228, 5.328, 0.0], [-9.228, 5.328, 0.0], [0.0, 0.0, 44.053]], "sites_fractional": [["Si", 0.9996, 0.4976, 0.6215], ["Si", 0.1629, 0.8283, 0.6231], ["Si", 0.0008, 0.9988, 0.6207], ["Si", 0.1657, 0.3297, 0.6211], ["Si", 0.3312, 0.6671, 0.622], ["Si", 0.3321, 0.1671, 0.6224], ["Si", 0.502, 0.501, 0.6225], ["Si", 0.663, 0.8307, 0.6211], ["Si", 0.5, 0.9964, 0.6233], ["Si", 0.6625, 0.3306, 0.6236], ["Si", 0.8308, 0.6692, 0.622], ["Si", 0.8339, 0.1647, 0.6223], ["C", 0.1645, 0.6644, 0.6074], ["C", 0.3321, 0.9985, 0.6097], ["C", 0.1672, 0.1655, 0.6068], ["C", 0.3333, 0.4995, 0.6088], ["C", 0.4978, 0.8318, 0.6071], ["C", 0.4984, 0.3325, 0.608], ["C", 0.6645, 0.6657, 0.6068], ["C", 0.8323, 0.9979, 0.608], ["C", 0.6661, 0.1654, 0.609], ["C", 0.8315, 0.4989, 0.6094], ["C", 0.9998, 0.832, 0.6076], ["C", 0.9994, 0.3317, 0.6073], ["Si", 0.1663, 0.6663, 0.5649], ["Si", 0.3331, 0.9997, 0.5658], ["Si", 0.1671, 0.1666, 0.5645], ["Si", 0.3336, 0.5002, 0.5654], ["Si", 0.4995, 0.8331, 0.5648], ["Si", 0.4997, 0.3332, 0.5652], ["Si", 0.666, 0.6663, 0.5647], ["Si", 0.833, 0.9997, 0.565], ["Si", 0.6664, 0.1664, 0.5656], ["Si", 0.8328, 0.4997, 0.5656], ["Si", 0.0001, 0.8329, 0.5649], ["Si", 0.9998, 0.3331, 0.5648], ["C", 0.1667, 0.5, 0.5508], ["C", 0.3333, 0.8333, 0.5508], ["C", 0.1667, 1.0, 0.5508], ["C", 0.3333, 0.3333, 0.5508], ["C", 0.5, 0.6667, 0.5508], ["C", 0.5, 0.1667, 0.5508], ["C", 0.6667, 0.5, 0.5508], ["C", 0.8333, 0.8333, 0.5508], ["C", 0.6667, 1.0, 0.5508], ["C", 0.8333, 0.3333, 0.5508], ["C", 0.0, 0.6667, 0.5508], ["C", 0.0, 0.1667, 0.5508], ["Si", 0.1667, 0.5, 0.5078], ["Si", 0.3333, 0.8333, 0.5078], ["Si", 0.1667, 1.0, 0.5078], ["Si", 0.3333, 0.3333, 0.5078], ["Si", 0.5, 0.6667, 0.5078], ["Si", 0.5, 0.1667, 0.5078], ["Si", 0.6667, 0.5, 0.5078], ["Si", 0.8333, 0.8333, 0.5078], ["Si", 0.6667, 1.0, 0.5078], ["Si", 0.8333, 0.3333, 0.5078], ["Si", 0.0, 0.6667, 0.5078], ["Si", 0.0, 0.1667, 0.5078], ["C", 0.1667, 0.6667, 0.4935], ["C", 0.3333, 0.0, 0.4935], ["C", 0.1667, 0.1667, 0.4935], ["C", 0.3333, 0.5, 0.4935], ["C", 0.5, 0.8333, 0.4935], ["C", 0.5, 0.3333, 0.4935], ["C", 0.6667, 0.6667, 0.4935], ["C", 0.8333, 0.0, 0.4935], ["C", 0.6667, 0.1667, 0.4935], ["C", 0.8333, 0.5, 0.4935], ["C", 0.0, 0.8333, 0.4935], ["C", 0.0, 0.3333, 0.4935], ["Si", 0.1667, 0.6667, 0.4506], ["Si", 0.3333, 0.0, 0.4506], ["Si", 0.1667, 0.1667, 0.4506], ["Si", 0.3333, 0.5, 0.4506], ["Si", 0.5, 0.8333, 0.4506], ["Si", 0.5, 0.3333, 0.4506], ["Si", 0.6667, 0.6667, 0.4506], ["Si", 0.8333, 0.0, 0.4506], ["Si", 0.6667, 0.1667, 0.4506], ["Si", 0.8333, 0.5, 0.4506], ["Si", 0.0, 0.8333, 0.4506], ["Si", 0.0, 0.3333, 0.4506], ["C", 1.0, 0.5, 0.4364], ["C", 0.1667, 0.8333, 0.4364], ["C", 0.0, 0.0, 0.4364], ["C", 0.1667, 0.3333, 0.4364], ["C", 0.3333, 0.6667, 0.4364], ["C", 0.3333, 0.1667, 0.4364], ["C", 0.5, 0.5, 0.4364], ["C", 0.6667, 0.8333, 0.4364], ["C", 0.5, 1.0, 0.4364], ["C", 0.6667, 0.3333, 0.4364], ["C", 0.8333, 0.6667, 0.4364], ["C", 0.8333, 0.1667, 0.4364], ["Si", 1.0, 0.5, 0.3935], ["Si", 0.1667, 0.8333, 0.3935], ["Si", 0.0, 0.0, 0.3935], ["Si", 0.1667, 0.3333, 0.3935], ["Si", 0.3333, 0.6667, 0.3935], ["Si", 0.3333, 0.1667, 0.3935], ["Si", 0.5, 0.5, 0.3935], ["Si", 0.6667, 0.8333, 0.3935], ["Si", 0.5, 1.0, 0.3935], ["Si", 0.6667, 0.3333, 0.3935], ["Si", 0.8333, 0.6667, 0.3935], ["Si", 0.8333, 0.1667, 0.3935], ["C", 0.1667, 0.6667, 0.3791], ["C", 0.3333, 0.0, 0.3791], ["C", 0.1667, 0.1667, 0.3791], ["C", 0.3333, 0.5, 0.3791], ["C", 0.5, 0.8333, 0.3791], ["C", 0.5, 0.3333, 0.3791], ["C", 0.6667, 0.6667, 0.3791], ["C", 0.8333, 0.0, 0.3791], ["C", 0.6667, 0.1667, 0.3791], ["C", 0.8333, 0.5, 0.3791], ["C", 0.0, 0.8333, 0.3791], ["C", 0.0, 0.3333, 0.3791], ["H", 0.1667, 0.6667, 0.3549], ["H", 0.3333, 0.0, 0.3549], ["H", 0.1667, 0.1667, 0.3549], ["H", 0.3333, 0.5, 0.3549], ["H", 0.5, 0.8333, 0.3549], ["H", 0.5, 0.3333, 0.3549], ["H", 0.6667, 0.6667, 0.3549], ["H", 0.8333, 0.0, 0.3549], ["H", 0.6667, 0.1667, 0.3549], ["H", 0.8333, 0.5, 0.3549], ["H", 0.0, 0.8333, 0.3549], ["H", 0.0, 0.3333, 0.3549], ["Si", 0.0025, 0.5028, 0.0007], ["Si", 0.1665, 0.8339, 0.999], ["Si", 0.0006, 0.004, 0.0002], ["Si", 0.1624, 0.3365, 0.0017], ["Si", 0.3337, 0.6709, 0.0005], ["Si", 0.3305, 0.173, 0.9989], ["Si", 0.4985, 0.5036, 0.0004], ["Si", 0.6666, 0.838, 0.9996], ["Si", 0.4956, 0.9981, 0.9987], ["Si", 0.6665, 0.3378, 1.0], ["Si", 0.836, 0.6721, 0.9995], ["Si", 0.8345, 0.1716, 0.0001], ["C", 0.167, 0.6705, 0.0149], ["C", 0.3315, 0.0038, 0.0126], ["C", 0.165, 0.1696, 0.0147], ["C", 0.3323, 0.5024, 0.0142], ["C", 0.5004, 0.8363, 0.0148], ["C", 0.4986, 0.3357, 0.014], ["C", 0.668, 0.6701, 0.0137], ["C", 0.8348, 0.0037, 0.0142], ["C", 0.6639, 0.1682, 0.013], ["C", 0.8344, 0.5044, 0.0138], ["C", 0.0011, 0.8368, 0.0133], ["C", 0.9978, 0.3359, 0.0156], ["Si", 0.1668, 0.6676, 0.0573], ["Si", 0.3331, 0.0007, 0.0564], ["Si", 0.1663, 0.1669, 0.0573], ["Si", 0.3333, 0.5005, 0.0572], ["Si", 0.5002, 0.8341, 0.0571], ["Si", 0.4995, 0.3333, 0.057], ["Si", 0.667, 0.6673, 0.0569], ["Si", 0.8337, 0.0008, 0.057], ["Si", 0.6659, 0.1667, 0.0566], ["Si", 0.8334, 0.5008, 0.057], ["Si", 0.0001, 0.8337, 0.0569], ["Si", 0.9994, 0.3335, 0.0577], ["C", 0.1667, 0.5, 0.0713], ["C", 0.3333, 0.8333, 0.0713], ["C", 0.1667, 1.0, 0.0713], ["C", 0.3333, 0.3333, 0.0713], ["C", 0.5, 0.6667, 0.0713], ["C", 0.5, 0.1667, 0.0713], ["C", 0.6667, 0.5, 0.0713], ["C", 0.8333, 0.8333, 0.0713], ["C", 0.6667, 1.0, 0.0713], ["C", 0.8333, 0.3333, 0.0713], ["C", 0.0, 0.6667, 0.0713], ["C", 0.0, 0.1667, 0.0713], ["Si", 0.1667, 0.5, 0.1143], ["Si", 0.3333, 0.8333, 0.1143], ["Si", 0.1667, 1.0, 0.1143], ["Si", 0.3333, 0.3333, 0.1143], ["Si", 0.5, 0.6667, 0.1143], ["Si", 0.5, 0.1667, 0.1143], ["Si", 0.6667, 0.5, 0.1143], ["Si", 0.8333, 0.8333, 0.1143], ["Si", 0.6667, 1.0, 0.1143], ["Si", 0.8333, 0.3333, 0.1143], ["Si", 0.0, 0.6667, 0.1143], ["Si", 0.0, 0.1667, 0.1143], ["C", 0.1667, 0.6667, 0.1286], ["C", 0.3333, 0.0, 0.1286], ["C", 0.1667, 0.1667, 0.1286], ["C", 0.3333, 0.5, 0.1286], ["C", 0.5, 0.8333, 0.1286], ["C", 0.5, 0.3333, 0.1286], ["C", 0.6667, 0.6667, 0.1286], ["C", 0.8333, 0.0, 0.1286], ["C", 0.6667, 0.1667, 0.1286], ["C", 0.8333, 0.5, 0.1286], ["C", 0.0, 0.8333, 0.1286], ["C", 0.0, 0.3333, 0.1286], ["Si", 0.1667, 0.6667, 0.1715], ["Si", 0.3333, 0.0, 0.1715], ["Si", 0.1667, 0.1667, 0.1715], ["Si", 0.3333, 0.5, 0.1715], ["Si", 0.5, 0.8333, 0.1715], ["Si", 0.5, 0.3333, 0.1715], ["Si", 0.6667, 0.6667, 0.1715], ["Si", 0.8333, 0.0, 0.1715], ["Si", 0.6667, 0.1667, 0.1715], ["Si", 0.8333, 0.5, 0.1715], ["Si", 0.0, 0.8333, 0.1715], ["Si", 0.0, 0.3333, 0.1715], ["C", 1.0, 0.5, 0.1856], ["C", 0.1667, 0.8333, 0.1856], ["C", 0.0, 0.0, 0.1856], ["C", 0.1667, 0.3333, 0.1856], ["C", 0.3333, 0.6667, 0.1856], ["C", 0.3333, 0.1667, 0.1856], ["C", 0.5, 0.5, 0.1856], ["C", 0.6667, 0.8333, 0.1856], ["C", 0.5, 1.0, 0.1856], ["C", 0.6667, 0.3333, 0.1856], ["C", 0.8333, 0.6667, 0.1856], ["C", 0.8333, 0.1667, 0.1856], ["Si", 1.0, 0.5, 0.2286], ["Si", 0.1667, 0.8333, 0.2286], ["Si", 0.0, 0.0, 0.2286], ["Si", 0.1667, 0.3333, 0.2286], ["Si", 0.3333, 0.6667, 0.2286], ["Si", 0.3333, 0.1667, 0.2286], ["Si", 0.5, 0.5, 0.2286], ["Si", 0.6667, 0.8333, 0.2286], ["Si", 0.5, 1.0, 0.2286], ["Si", 0.6667, 0.3333, 0.2286], ["Si", 0.8333, 0.6667, 0.2286], ["Si", 0.8333, 0.1667, 0.2286], ["C", 0.1667, 0.6667, 0.2429], ["C", 0.3333, 0.0, 0.2429], ["C", 0.1667, 0.1667, 0.2429], ["C", 0.3333, 0.5, 0.2429], ["C", 0.5, 0.8333, 0.2429], ["C", 0.5, 0.3333, 0.2429], ["C", 0.6667, 0.6667, 0.2429], ["C", 0.8333, 0.0, 0.2429], ["C", 0.6667, 0.1667, 0.2429], ["C", 0.8333, 0.5, 0.2429], ["C", 0.0, 0.8333, 0.2429], ["C", 0.0, 0.3333, 0.2429], ["H", 0.1667, 0.6667, 0.2672], ["H", 0.3333, 0.0, 0.2672], ["H", 0.1667, 0.1667, 0.2672], ["H", 0.3333, 0.5, 0.2672], ["H", 0.5, 0.8333, 0.2672], ["H", 0.5, 0.3333, 0.2672], ["H", 0.6667, 0.6667, 0.2672], ["H", 0.8333, 0.0, 0.2672], ["H", 0.6667, 0.1667, 0.2672], ["H", 0.8333, 0.5, 0.2672], ["H", 0.0, 0.8333, 0.2672], ["H", 0.0, 0.3333, 0.2672], ["O", 0.0149, 0.0086, 0.9616], ["O", 0.6385, 0.4541, 0.9072], ["Ti", 0.5688, 0.2597, 0.7698], ["O", 0.7792, 0.3815, 0.7621], ["O", 0.9424, 0.4824, 0.8192], ["O", 0.784, 0.9931, 0.9017], ["Zr", 0.9848, 0.0793, 0.7987], ["O", 0.8628, 0.9226, 0.8281], ["Zr", 0.311, 0.7874, 0.9297], ["O", 0.1125, 0.4594, 0.7652], ["O", 0.1492, 0.4749, 0.7064], ["O", 0.128, 0.2972, 0.9113], ["O", 0.9573, 0.2521, 0.8083], ["Zr", 0.1458, 0.6673, 0.6918], ["O", 0.7549, 0.6152, 0.8282], ["O", 0.5167, 0.5053, 0.6599], ["O", 0.503, 0.9777, 0.6601], ["O", 0.0202, 0.7971, 0.8413], ["O", 0.8563, 0.2856, 0.7121], ["O", 0.508, 0.5079, 0.9629], ["O", 0.0134, 0.499, 0.9643], ["O", 0.4304, 0.8431, 0.776], ["O", 0.6683, 0.3601, 0.9626], ["Zr", 0.508, 0.346, 0.6901], ["Ti", 0.7049, 0.3215, 0.8993], ["O", 0.5884, 0.2717, 0.7235], ["O", 0.1139, 0.7494, 0.7843], ["O", 0.8871, 0.3883, 0.9119], ["O", 0.4709, 0.8692, 0.8473], ["O", 0.1269, 0.9808, 0.7143], ["Zr", 0.1959, 0.9915, 0.8642], ["O", 0.3776, 0.5289, 0.749], ["O", 0.828, 0.8628, 0.709], ["Ti", 0.0563, 0.4246, 0.9304], ["O", 0.4992, 0.8523, 0.9075], ["O", 0.4861, 0.9805, 0.9616], ["O", 0.549, 0.4114, 0.7813], ["O", 0.0207, 0.0092, 0.6576], ["O", 0.1502, 0.8048, 0.6598], ["Ti", 0.6901, 0.6941, 0.6862], ["O", 0.8489, 0.6489, 0.7761], ["O", 0.3982, 0.135, 0.8716], ["O", 0.0414, 0.9562, 0.7691], ["O", 0.0103, 0.3466, 0.863], ["Zr", 0.513, 0.7451, 0.7503], ["O", 0.1824, 0.8493, 0.902], ["Zr", 0.4142, 0.6418, 0.8399], ["Zr", 0.1843, 0.3198, 0.8655], ["Zr", 0.5222, 0.0923, 0.8441], ["O", 0.6485, 0.8212, 0.6582], ["O", 0.6853, 0.5368, 0.709], ["O", 0.7245, 0.0892, 0.8491], ["O", 0.6412, 0.324, 0.6603], ["O", 0.1444, 0.3276, 0.9647], ["O", 0.3702, 0.1112, 0.7637], ["Ti", 0.4834, 0.8267, 0.6854], ["O", 0.8395, 0.6773, 0.9607], ["O", 0.1548, 0.3119, 0.6583], ["O", 0.3129, 0.1899, 0.9617], ["O", 0.3679, 0.499, 0.8727], ["Ti", 0.956, 0.6577, 0.8107], ["O", 0.886, 0.7804, 0.8941], ["O", 0.2422, 0.4269, 0.8223], ["O", 0.6724, 0.8539, 0.9632], ["O", 0.7061, 0.3149, 0.8575], ["O", 0.1379, 0.1309, 0.8432], ["Ti", 0.6392, 0.9155, 0.8745], ["O", 0.5234, 0.6566, 0.8018], ["Ti", 0.6557, 0.6017, 0.7903], ["O", 0.6071, 0.9398, 0.72], ["O", 0.6986, 0.7374, 0.7577], ["Ti", 0.1585, 0.182, 0.9405], ["Ti", 0.1501, 0.1206, 0.6857], ["O", 0.0362, 0.1873, 0.7079], ["Zr", 0.0247, 0.8524, 0.9279], ["O", 0.0101, 0.4892, 0.6595], ["Ti", 0.0083, 0.3264, 0.6815], ["Ti", 0.2914, 0.8258, 0.801], ["Zr", 0.8173, 0.0667, 0.7224], ["Ti", 0.205, 0.3933, 0.7401], ["O", 0.3066, 0.2635, 0.7156], ["O", 0.1326, 0.0572, 0.908], ["O", 0.5957, 0.1787, 0.8032], ["Zr", 0.6776, 0.0146, 0.9369], ["O", 0.3279, 0.1803, 0.6604], ["O", 0.8527, 0.1742, 0.6592], ["O", 0.6324, 0.7488, 0.8619], ["O", 0.3088, 0.9741, 0.8256], ["O", 0.9686, 0.6316, 0.7188], ["Ti", 0.1059, 0.4595, 0.8051], ["Ti", 0.7936, 0.4176, 0.7242], ["O", 0.236, 0.655, 0.8223], ["O", 0.3329, 0.7788, 0.7128], ["Ti", 0.6624, 0.512, 0.9447], ["O", 0.8435, 0.0506, 0.7642], ["O", 0.1832, 0.5876, 0.9127], ["Zr", 0.9214, 0.7882, 0.7396], ["O", 0.3315, 0.6775, 0.9642], ["O", 0.5253, 0.6866, 0.7045], ["O", 0.8186, 0.6864, 0.6582], ["O", 0.6182, 0.1346, 0.907], ["Ti", 0.8543, 0.2841, 0.8404], ["O", 0.1652, 0.2327, 0.7682], ["Ti", 0.8239, 0.774, 0.854], ["O", 0.3272, 0.679, 0.6591], ["O", 0.8331, 0.1728, 0.9631], ["O", 0.1623, 0.8272, 0.9613], ["Ti", 0.218, 0.1098, 0.7487]]}, "structure_after_r2scan": {"lattice_angstrom": [[9.228, 5.328, 0.0], [-9.228, 5.328, 0.0], [0.0, 0.0, 44.053]], "sites_fractional": [["Si", 0.9999, 0.4962, 0.6214], ["Si", 0.1626, 0.8269, 0.6229], ["Si", 0.0006, 0.9974, 0.6205], ["Si", 0.1661, 0.3284, 0.621], ["Si", 0.3315, 0.666, 0.6221], ["Si", 0.3322, 0.1655, 0.622], ["Si", 0.5019, 0.4995, 0.6223], ["Si", 0.663, 0.8298, 0.6211], ["Si", 0.5005, 0.9955, 0.6233], ["Si", 0.663, 0.3295, 0.6234], ["Si", 0.8311, 0.6681, 0.6218], ["Si", 0.8343, 0.1638, 0.6222], ["C", 0.1647, 0.6632, 0.6075], ["C", 0.3323, 0.9972, 0.6097], ["C", 0.1672, 0.1643, 0.6068], ["C", 0.3334, 0.4986, 0.609], ["C", 0.4979, 0.8308, 0.6072], ["C", 0.4988, 0.3314, 0.608], ["C", 0.6646, 0.6648, 0.6069], ["C", 0.8322, 0.9969, 0.6081], ["C", 0.6664, 0.1645, 0.6091], ["C", 0.8319, 0.4981, 0.6095], ["C", 0.9998, 0.831, 0.6075], ["C", 0.9998, 0.3307, 0.6073], ["Si", 0.1663, 0.6661, 0.5649], ["Si", 0.3331, 0.9994, 0.5657], ["Si", 0.1671, 0.1663, 0.5645], ["Si", 0.3336, 0.5, 0.5653], ["Si", 0.4994, 0.8329, 0.5648], ["Si", 0.4997, 0.333, 0.5651], ["Si", 0.666, 0.6662, 0.5647], ["Si", 0.8329, 0.9994, 0.565], ["Si", 0.6665, 0.1662, 0.5656], ["Si", 0.8329, 0.4995, 0.5656], ["Si", 0.0001, 0.8328, 0.5649], ["Si", 0.9999, 0.3329, 0.5647], ["C", 0.1667, 0.5, 0.5508], ["C", 0.3333, 0.8333, 0.5508], ["C", 0.1667, 1.0, 0.5508], ["C", 0.3333, 0.3333, 0.5508], ["C", 0.5, 0.6667, 0.5508], ["C", 0.5, 0.1667, 0.5508], ["C", 0.6667, 0.5, 0.5508], ["C", 0.8333, 0.8333, 0.5508], ["C", 0.6667, 1.0, 0.5508], ["C", 0.8333, 0.3333, 0.5508], ["C", 0.0, 0.6667, 0.5508], ["C", 0.0, 0.1667, 0.5508], ["Si", 0.1667, 0.5, 0.5078], ["Si", 0.3333, 0.8333, 0.5078], ["Si", 0.1667, 1.0, 0.5078], ["Si", 0.3333, 0.3333, 0.5078], ["Si", 0.5, 0.6667, 0.5078], ["Si", 0.5, 0.1667, 0.5078], ["Si", 0.6667, 0.5, 0.5078], ["Si", 0.8333, 0.8333, 0.5078], ["Si", 0.6667, 1.0, 0.5078], ["Si", 0.8333, 0.3333, 0.5078], ["Si", 0.0, 0.6667, 0.5078], ["Si", 0.0, 0.1667, 0.5078], ["C", 0.1667, 0.6667, 0.4935], ["C", 0.3333, 0.0, 0.4935], ["C", 0.1667, 0.1667, 0.4935], ["C", 0.3333, 0.5, 0.4935], ["C", 0.5, 0.8333, 0.4935], ["C", 0.5, 0.3333, 0.4935], ["C", 0.6667, 0.6667, 0.4935], ["C", 0.8333, 0.0, 0.4935], ["C", 0.6667, 0.1667, 0.4935], ["C", 0.8333, 0.5, 0.4935], ["C", 0.0, 0.8333, 0.4935], ["C", 0.0, 0.3333, 0.4935], ["Si", 0.1667, 0.6667, 0.4506], ["Si", 0.3333, 0.0, 0.4506], ["Si", 0.1667, 0.1667, 0.4506], ["Si", 0.3333, 0.5, 0.4506], ["Si", 0.5, 0.8333, 0.4506], ["Si", 0.5, 0.3333, 0.4506], ["Si", 0.6667, 0.6667, 0.4506], ["Si", 0.8333, 0.0, 0.4506], ["Si", 0.6667, 0.1667, 0.4506], ["Si", 0.8333, 0.5, 0.4506], ["Si", 0.0, 0.8333, 0.4506], ["Si", 0.0, 0.3333, 0.4506], ["C", 1.0, 0.5, 0.4364], ["C", 0.1667, 0.8333, 0.4364], ["C", 0.0, 0.0, 0.4364], ["C", 0.1667, 0.3333, 0.4364], ["C", 0.3333, 0.6667, 0.4364], ["C", 0.3333, 0.1667, 0.4364], ["C", 0.5, 0.5, 0.4364], ["C", 0.6667, 0.8333, 0.4364], ["C", 0.5, 1.0, 0.4364], ["C", 0.6667, 0.3333, 0.4364], ["C", 0.8333, 0.6667, 0.4364], ["C", 0.8333, 0.1667, 0.4364], ["Si", 1.0, 0.5, 0.3935], ["Si", 0.1667, 0.8333, 0.3935], ["Si", 0.0, 0.0, 0.3935], ["Si", 0.1667, 0.3333, 0.3935], ["Si", 0.3333, 0.6667, 0.3935], ["Si", 0.3333, 0.1667, 0.3935], ["Si", 0.5, 0.5, 0.3935], ["Si", 0.6667, 0.8333, 0.3935], ["Si", 0.5, 1.0, 0.3935], ["Si", 0.6667, 0.3333, 0.3935], ["Si", 0.8333, 0.6667, 0.3935], ["Si", 0.8333, 0.1667, 0.3935], ["C", 0.1667, 0.6667, 0.3791], ["C", 0.3333, 0.0, 0.3791], ["C", 0.1667, 0.1667, 0.3791], ["C", 0.3333, 0.5, 0.3791], ["C", 0.5, 0.8333, 0.3791], ["C", 0.5, 0.3333, 0.3791], ["C", 0.6667, 0.6667, 0.3791], ["C", 0.8333, 0.0, 0.3791], ["C", 0.6667, 0.1667, 0.3791], ["C", 0.8333, 0.5, 0.3791], ["C", 0.0, 0.8333, 0.3791], ["C", 0.0, 0.3333, 0.3791], ["H", 0.1667, 0.6667, 0.3549], ["H", 0.3333, 0.0, 0.3549], ["H", 0.1667, 0.1667, 0.3549], ["H", 0.3333, 0.5, 0.3549], ["H", 0.5, 0.8333, 0.3549], ["H", 0.5, 0.3333, 0.3549], ["H", 0.6667, 0.6667, 0.3549], ["H", 0.8333, 0.0, 0.3549], ["H", 0.6667, 0.1667, 0.3549], ["H", 0.8333, 0.5, 0.3549], ["H", 0.0, 0.8333, 0.3549], ["H", 0.0, 0.3333, 0.3549], ["Si", 0.0025, 0.5012, 0.0006], ["Si", 0.1664, 0.8328, 0.9993], ["Si", 0.0007, 0.0031, 0.0004], ["Si", 0.1633, 0.3357, 0.0019], ["Si", 0.3338, 0.6695, 0.0008], ["Si", 0.3314, 0.1718, 0.9993], ["Si", 0.4994, 0.5027, 0.0003], ["Si", 0.6664, 0.8369, 0.9997], ["Si", 0.4961, 0.9968, 0.9988], ["Si", 0.6671, 0.3371, 0.0002], ["Si", 0.8359, 0.671, 0.9997], ["Si", 0.8344, 0.17, 0.9999], ["C", 0.1668, 0.6691, 0.0148], ["C", 0.332, 0.0027, 0.0126], ["C", 0.1656, 0.1686, 0.0148], ["C", 0.3331, 0.5016, 0.0142], ["C", 0.5004, 0.835, 0.0149], ["C", 0.4992, 0.335, 0.014], ["C", 0.6681, 0.6695, 0.0137], ["C", 0.8348, 0.0026, 0.0141], ["C", 0.6643, 0.1673, 0.0129], ["C", 0.8351, 0.5035, 0.0138], ["C", 0.0012, 0.836, 0.0134], ["C", 0.9979, 0.3344, 0.0154], ["Si", 0.1667, 0.6673, 0.0572], ["Si", 0.3332, 0.0004, 0.0564], ["Si", 0.1663, 0.1667, 0.0574], ["Si", 0.3335, 0.5004, 0.0572], ["Si", 0.5001, 0.8338, 0.0571], ["Si", 0.4995, 0.3332, 0.057], ["Si", 0.667, 0.6672, 0.0568], ["Si", 0.8338, 0.0006, 0.057], ["Si", 0.6659, 0.1664, 0.0566], ["Si", 0.8337, 0.5007, 0.057], ["Si", 0.0, 0.8335, 0.0569], ["Si", 0.9993, 0.3332, 0.0576], ["C", 0.1667, 0.5, 0.0713], ["C", 0.3333, 0.8333, 0.0713], ["C", 0.1667, 1.0, 0.0713], ["C", 0.3333, 0.3333, 0.0713], ["C", 0.5, 0.6667, 0.0713], ["C", 0.5, 0.1667, 0.0713], ["C", 0.6667, 0.5, 0.0713], ["C", 0.8333, 0.8333, 0.0713], ["C", 0.6667, 1.0, 0.0713], ["C", 0.8333, 0.3333, 0.0713], ["C", 0.0, 0.6667, 0.0713], ["C", 0.0, 0.1667, 0.0713], ["Si", 0.1667, 0.5, 0.1143], ["Si", 0.3333, 0.8333, 0.1143], ["Si", 0.1667, 1.0, 0.1143], ["Si", 0.3333, 0.3333, 0.1143], ["Si", 0.5, 0.6667, 0.1143], ["Si", 0.5, 0.1667, 0.1143], ["Si", 0.6667, 0.5, 0.1143], ["Si", 0.8333, 0.8333, 0.1143], ["Si", 0.6667, 1.0, 0.1143], ["Si", 0.8333, 0.3333, 0.1143], ["Si", 0.0, 0.6667, 0.1143], ["Si", 0.0, 0.1667, 0.1143], ["C", 0.1667, 0.6667, 0.1286], ["C", 0.3333, 0.0, 0.1286], ["C", 0.1667, 0.1667, 0.1286], ["C", 0.3333, 0.5, 0.1286], ["C", 0.5, 0.8333, 0.1286], ["C", 0.5, 0.3333, 0.1286], ["C", 0.6667, 0.6667, 0.1286], ["C", 0.8333, 0.0, 0.1286], ["C", 0.6667, 0.1667, 0.1286], ["C", 0.8333, 0.5, 0.1286], ["C", 0.0, 0.8333, 0.1286], ["C", 0.0, 0.3333, 0.1286], ["Si", 0.1667, 0.6667, 0.1715], ["Si", 0.3333, 0.0, 0.1715], ["Si", 0.1667, 0.1667, 0.1715], ["Si", 0.3333, 0.5, 0.1715], ["Si", 0.5, 0.8333, 0.1715], ["Si", 0.5, 0.3333, 0.1715], ["Si", 0.6667, 0.6667, 0.1715], ["Si", 0.8333, 0.0, 0.1715], ["Si", 0.6667, 0.1667, 0.1715], ["Si", 0.8333, 0.5, 0.1715], ["Si", 0.0, 0.8333, 0.1715], ["Si", 0.0, 0.3333, 0.1715], ["C", 1.0, 0.5, 0.1856], ["C", 0.1667, 0.8333, 0.1856], ["C", 0.0, 0.0, 0.1856], ["C", 0.1667, 0.3333, 0.1856], ["C", 0.3333, 0.6667, 0.1856], ["C", 0.3333, 0.1667, 0.1856], ["C", 0.5, 0.5, 0.1856], ["C", 0.6667, 0.8333, 0.1856], ["C", 0.5, 1.0, 0.1856], ["C", 0.6667, 0.3333, 0.1856], ["C", 0.8333, 0.6667, 0.1856], ["C", 0.8333, 0.1667, 0.1856], ["Si", 1.0, 0.5, 0.2286], ["Si", 0.1667, 0.8333, 0.2286], ["Si", 0.0, 0.0, 0.2286], ["Si", 0.1667, 0.3333, 0.2286], ["Si", 0.3333, 0.6667, 0.2286], ["Si", 0.3333, 0.1667, 0.2286], ["Si", 0.5, 0.5, 0.2286], ["Si", 0.6667, 0.8333, 0.2286], ["Si", 0.5, 1.0, 0.2286], ["Si", 0.6667, 0.3333, 0.2286], ["Si", 0.8333, 0.6667, 0.2286], ["Si", 0.8333, 0.1667, 0.2286], ["C", 0.1667, 0.6667, 0.2429], ["C", 0.3333, 0.0, 0.2429], ["C", 0.1667, 0.1667, 0.2429], ["C", 0.3333, 0.5, 0.2429], ["C", 0.5, 0.8333, 0.2429], ["C", 0.5, 0.3333, 0.2429], ["C", 0.6667, 0.6667, 0.2429], ["C", 0.8333, 0.0, 0.2429], ["C", 0.6667, 0.1667, 0.2429], ["C", 0.8333, 0.5, 0.2429], ["C", 0.0, 0.8333, 0.2429], ["C", 0.0, 0.3333, 0.2429], ["H", 0.1667, 0.6667, 0.2672], ["H", 0.3333, 0.0, 0.2672], ["H", 0.1667, 0.1667, 0.2672], ["H", 0.3333, 0.5, 0.2672], ["H", 0.5, 0.8333, 0.2672], ["H", 0.5, 0.3333, 0.2672], ["H", 0.6667, 0.6667, 0.2672], ["H", 0.8333, 0.0, 0.2672], ["H", 0.6667, 0.1667, 0.2672], ["H", 0.8333, 0.5, 0.2672], ["H", 0.0, 0.8333, 0.2672], ["H", 0.0, 0.3333, 0.2672], ["O", 0.0164, 0.0084, 0.9617], ["O", 0.6528, 0.4588, 0.9064], ["Ti", 0.5732, 0.249, 0.769], ["O", 0.7834, 0.3713, 0.762], ["O", 0.9456, 0.4596, 0.8202], ["O", 0.7757, 0.9803, 0.9011], ["Zr", 0.9855, 0.0579, 0.7979], ["O", 0.8522, 0.8936, 0.8253], ["Zr", 0.3098, 0.7865, 0.9308], ["O", 0.1135, 0.4391, 0.767], ["O", 0.1479, 0.4715, 0.7074], ["O", 0.1229, 0.2924, 0.9122], ["O", 0.9489, 0.2241, 0.8083], ["Zr", 0.1469, 0.6659, 0.6909], ["O", 0.7513, 0.5915, 0.8292], ["O", 0.517, 0.503, 0.6599], ["O", 0.5041, 0.9775, 0.6602], ["O", 0.0172, 0.7764, 0.8416], ["O", 0.8575, 0.2772, 0.7123], ["O", 0.5107, 0.5059, 0.9628], ["O", 0.0126, 0.4959, 0.964], ["O", 0.431, 0.8197, 0.7774], ["O", 0.6705, 0.3612, 0.9629], ["Zr", 0.5099, 0.3433, 0.6896], ["Ti", 0.7113, 0.3209, 0.8986], ["O", 0.5938, 0.2698, 0.7229], ["O", 0.1295, 0.7213, 0.7896], ["O", 0.894, 0.3835, 0.9101], ["O", 0.4651, 0.8438, 0.8441], ["O", 0.1226, 0.9745, 0.7136], ["Zr", 0.1935, 0.9707, 0.8635], ["O", 0.3769, 0.5177, 0.7482], ["O", 0.8248, 0.8549, 0.7088], ["Ti", 0.0614, 0.4245, 0.9304], ["O", 0.4946, 0.8512, 0.9065], ["O", 0.4861, 0.9768, 0.9616], ["O", 0.554, 0.3996, 0.7808], ["O", 0.0195, 0.0071, 0.6576], ["O", 0.1492, 0.8035, 0.6597], ["Ti", 0.6871, 0.6883, 0.6852], ["O", 0.8614, 0.6423, 0.7769], ["O", 0.3952, 0.123, 0.8707], ["O", 0.0513, 0.939, 0.7695], ["O", 0.0112, 0.3196, 0.8621], ["Zr", 0.5192, 0.7321, 0.7504], ["O", 0.1797, 0.8444, 0.9027], ["Zr", 0.4163, 0.6041, 0.8413], ["Zr", 0.1803, 0.2852, 0.8674], ["Zr", 0.5215, 0.0821, 0.8436], ["O", 0.6476, 0.8192, 0.6583], ["O", 0.6835, 0.5349, 0.7087], ["O", 0.7147, 0.0691, 0.8498], ["O", 0.6437, 0.323, 0.6603], ["O", 0.1486, 0.3274, 0.9648], ["O", 0.3779, 0.1047, 0.7619], ["Ti", 0.4828, 0.8281, 0.6857], ["O", 0.8392, 0.6761, 0.9608], ["O", 0.1568, 0.3102, 0.6584], ["O", 0.3148, 0.1862, 0.962], ["O", 0.3675, 0.462, 0.8743], ["Ti", 0.9635, 0.6378, 0.8109], ["O", 0.893, 0.7825, 0.8934], ["O", 0.2399, 0.3881, 0.8236], ["O", 0.6714, 0.8523, 0.9631], ["O", 0.7066, 0.3001, 0.8569], ["O", 0.1252, 0.0989, 0.8427], ["Ti", 0.6295, 0.8937, 0.8742], ["O", 0.5251, 0.6319, 0.8026], ["Ti", 0.6641, 0.5875, 0.7909], ["O", 0.6075, 0.9338, 0.721], ["O", 0.703, 0.7225, 0.7583], ["Ti", 0.1625, 0.1821, 0.941], ["Ti", 0.1523, 0.1176, 0.6852], ["O", 0.0405, 0.1866, 0.7078], ["Zr", 0.024, 0.8534, 0.9282], ["O", 0.0113, 0.4857, 0.6594], ["Ti", 0.0103, 0.323, 0.6813], ["Ti", 0.3104, 0.7984, 0.8072], ["Zr", 0.8191, 0.0543, 0.7213], ["Ti", 0.2035, 0.3816, 0.7393], ["O", 0.3083, 0.2551, 0.7154], ["O", 0.1372, 0.0611, 0.9075], ["O", 0.5959, 0.1657, 0.8029], ["Zr", 0.6772, 0.0115, 0.9366], ["O", 0.3287, 0.1782, 0.6601], ["O", 0.854, 0.1731, 0.6592], ["O", 0.6294, 0.7276, 0.8633], ["O", 0.3089, 0.9541, 0.8262], ["O", 0.9681, 0.6259, 0.7188], ["Ti", 0.1073, 0.4305, 0.8069], ["Ti", 0.7965, 0.4082, 0.724], ["O", 0.2391, 0.6169, 0.8262], ["O", 0.3311, 0.7848, 0.7118], ["Ti", 0.6651, 0.5108, 0.9445], ["O", 0.8487, 0.0318, 0.7627], ["O", 0.188, 0.5875, 0.9126], ["Zr", 0.9194, 0.778, 0.7392], ["O", 0.3314, 0.6745, 0.9643], ["O", 0.5233, 0.6838, 0.7045], ["O", 0.8189, 0.6835, 0.6582], ["O", 0.6189, 0.139, 0.9095], ["Ti", 0.8534, 0.2632, 0.8405], ["O", 0.1636, 0.2158, 0.7673], ["Ti", 0.8231, 0.7555, 0.853], ["O", 0.3271, 0.6772, 0.6594], ["O", 0.8322, 0.1687, 0.9628], ["O", 0.1616, 0.8263, 0.9615], ["Ti", 0.2207, 0.0974, 0.7481]]}, "definitions": "The barrier for holes is the channel's valence edge less the insulator's, and that for electrons is the insulator's conduction edge less the channel's. By our own rule, the glass's valence edge passes over one filled level for every 20 anions, which in oxides usually puts it 0.2 to 0.7 eV under the highest, and with nitrogen can put it further. Its conduction edge passes over up to as many empty levels that are spread over fewer than ten atoms.", "run_times": ["r²SCAN and HSE06 on the channel's crystal (8 atoms): 8 s on 16 vCPUs (Intel Xeon).", "melt, quench and vibrations of the glass with PET-MAD, 6 runs (105 atoms): 2,243 to 2,755 s each on 4 vCPUs (AMD EPYC).", "r²SCAN relaxation of the glass in the DFT code, 6 runs (105 atoms): 144 to 437 s each on 16 vCPUs (AMD EPYC, Intel Xeon).", "levels of the glass in the DFT code, once with HSE06 and twice with dielectric-dependent PBE0, 6 runs (105 atoms): 324 to 544 s each on 16 vCPUs (AMD EPYC, Intel Xeon).", "melt and quench of the insulator on the channel with PET-MAD, 10 runs (276 atoms): 504 to 1,427 s each on 16 vCPUs (AMD EPYC, Intel Xeon).", "r²SCAN relaxation of the stack in the DFT code, 10 runs (372 atoms): 204 to 576 s each on 16 vCPUs (Intel Xeon)."]}